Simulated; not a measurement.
{"formula": "NiBe", "space_group": "Pm-3m", "property": "Bader charges", "method": {"name": "r²SCAN, with Bader's analysis of the density", "program": "our DFT code", "known_error": "In our tests on over 100 crystals, our DFT code's and VASP's mean charges of an element differed by 0.01 e in the median, and by about 0.3 e at most, in perchlorates, where our DFT code's match a calculation with all the electrons."}, "notes": ["A Bader charge is not an oxidation state: in a salt it's usually smaller, and in an alloy it also counts how the atoms share the space.", "Our own script averages the atoms' charges, and gives any maximum of the density on a bond between two like atoms of a non-metal or metalloid to those atoms.", "Electrons between the atoms, as in an electride, count as an atom's unless the density has a maximum there."], "structure": {"cell": {"a": 2.588}, "sites": [["Ni", "1a", 0, 0, 0], ["Be", "1b", 0.5, 0.5, 0.5]], "relaxed_in": "r²SCAN", "starting_structure": "a calculated one from the Materials Project"}, "values": {"mean_charges_e": {"Ni": -1.56, "Be": 1.56}, "mean_basin_volumes_Å3": {"Ni": 15.4, "Be": 2.0}}, "ground_state": {"method": "r²SCAN", "program": "our DFT code", "energy_above_hull_meV_per_atom": 0, "magnetic_order": "none"}, "run_times": {"this_property": ["Our DFT code, r²SCAN single point with Bader charges (2 atoms, 11,664 k-points): 4 s on 4 vCPUs (AMD EPYC)."]}}